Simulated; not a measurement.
{"formula": "CuPdRhS4", "space_group": "Imma", "property": "surface energy and work function", "of": {"face": "(1 1 0)", "terminations": ["Cu, with PdRhS4 at 1.24 Å beneath it as cut", "PdRhS4, with Cu at 1.24 Å beneath it as cut"]}, "method": {"name": "r²SCAN on a slab", "program": "dft", "known_error": "In our r²SCAN tests, work functions were 0.2 eV too low on average and up to 0.7 (37 faces of 16 crystals), and five elements' mean surface energies within 21% of measurement; compounds' are untested."}, "notes": ["The surface stress is rough: in our test on one face of a metal, it went from 0.8 to 1.9 N/m with the mesh and the thickness.", "The cut breaks 4.1 Cu–S (2.29 Å), 4.1 Pd–S (2.40 Å) and 4.1 Rh–S (2.37 Å) bonds per nm², for the two new faces together.", "The slab's two sides differ, so its energy and stress are their means, and any pair of numbers is in the order of the terminations.", "The slab is bare and stoichiometric. A learned potential (PET-OMat) chose its cut and starting positions, from which r²SCAN relaxed it, with its middle held. A reconstruction may have been missed, and no other thickness was tried.", "The remaining notes are on the crystal's structure and ground state.", "r²SCAN puts Cu's and Ag's filled d levels too high, so such a compound's gap is typically 0.6 to 1.1 eV too narrow, and can close."], "values": {"mean_surface_energy_J_per_m2": 0.86, "work_function_eV": [5.01, 5.62], "mean_tensile_surface_stress_averaged_over_directions_N_per_m": -0.3, "outer_atoms_move_out_from_slab_middle_A": [{"Cu": -0.73}, {"S": {"least": -0.18, "greatest": 0.05}, "Rh": -0.21, "Pd": -0.14}]}, "structure": {"cell": {"a": 6.974, "b": 7.003, "c": 9.859}, "sites": [["Cu", "4e", 0, 0.25, 0.6275], ["Pd", "4a", 0, 0, 0], ["Rh", "4c", 0.25, 0.25, 0.25], ["S", "8h", 0, 0.0212, 0.2428], ["S", "8i", 0.2347, 0.25, 0.01]], "relaxed_in": "r²SCAN", "starting_structure": "a calculated one from the Alexandria database", "slab": {"atoms": 42, "thickness_A": 14.8, "surface_cell": {"a": 6.98, "b": 6.98, "gamma": 89.9}}}, "ground_state": {"method": "r²SCAN", "program": "dft", "energy_above_hull_meV_per_atom": 0, "magnetic_order": "none"}, "notes_on_the_results": {"notes": ["Another cut of this face gives 0.84 J/m², as the mean of its two sides."]}, "run_times": {"this_property": ["The learned potential PET-OMat, first guess at the structure, which DFT may not use (14 atoms): 9 s on 4 vCPUs (AMD EPYC).", "The learned potential PET-OMat, screening and relaxations of candidate slabs, 3 runs (at most 128 atoms): from 2.4 min (1 face) to 12 min (12 faces) on 16 vCPUs (AMD EPYC), summing to 17 min.", "r²SCAN relaxation in a fixed cell, 6 runs (cell with vacuum): from 62 s (56 atoms, 18 k-points, 5 steps) to 9.8 min (84 atoms, 18 k-points, 6 steps) on 16 vCPUs, summing to 16 min.", "r²SCAN single point, 12 runs: from 41 s (14 atoms, 768 k-points) to 9.3 min (84 atoms, 32 k-points, cell with vacuum) on 16 vCPUs (Intel Xeon), summing to 29 min.", "Together these used 17 vCPU-hours.", "These runs were for 6 cuts of its faces together."]}}